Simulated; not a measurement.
{"step": "Mo((CH3)3CN)2Cl2* + Si* → Mo((CH3)3CN)2Cl* + SiCl*", "covered_by": "Si*, 20 in the cell, or 11.4 a nm²", "face": "Mo(110)", "about": "Part of a network of reactions for the thermal atomic layer deposition of Mo on itself. The slab was cut from the crystal at rev-vdW-DF2's lattice (a = 3.149 Å), and is 6.7 Å thick, with its lowest 50% of atoms held. In rev-vdW-DF2's tests of this slab with Cl, CO and an adatom, a finer k-mesh than the energies' moved an energy of adsorption by up to 0.03 eV (1.5%), a wider cell (where the site was the same) by 0.02 eV (0.8%), and more held layers by 0.02 eV (0.9%), where the percentages are of those energies' mean size. ", "method": "Plane-wave PAW DFT in our DFT code. rev-vdW-DF2 made the structures and vibrations, from starts that learned potentials proposed, and r²SCAN+rVV10, optB88-vdW and RPBE are single points on those structures. optB88-vdW is close kin to rev-vdW-DF2, so their agreement shows little. RPBE has no dispersion, so it binds large fragments too weakly, to the slab and to each other. A star marks what is adsorbed. Energies are electronic, with no zero-point energy unless they say so. PET-MAD ran with D3 dispersion. The slab is Mo100, with its lowest 50 atoms held, in a cell of 1.75 nm² by 27.5 Å, with a dipole correction. Its k-mesh is 2×2 shifted for structures and 3×3 for energies, which are extrapolated from a Gaussian smearing of 0.2 eV. Each energy had a search for lower electronic states. rev-vdW-DF2's also tested for a magnet, and the other methods have spin only where it found one. In a bond or a structure the slab's atoms are marked (s) and the layer's (l), and z is from the slab's highest atom under the layer alone. Atoms count as bonded within 1.22 times the sum of their covalent radii plus 0.1 Å, and hollows of different stacking aren't told apart. Wavenumbers are with the slab held still, so by the reduced mass the stretch of a bond to one of its atoms is too low, by up to about half where that atom is much the lighter. The layer is held still too, so the stretch of a heavy atom's bond to one of its light atoms can be several times too low. The layer serves as the surface. Its atoms stay near their places in the lowest arrangement found in which all touch the slab, and none of the slab's moves by over about 1.8 Å. Each energy is taken against that layer alone. Whatever the equation names is added to the whole layer. Whether such a layer would form, or last at a process's temperature, isn't tested here. Each reactant and product is at its lowest found, in a cell of its own with the whole layer.", "the_layer_alone_in_rev-vdW-DF2": {"copies_by_their_bonds": {"Si to 3 Mo": 12, "Si to 4 Mo": 8}, "contacts_of_bonding_length_between_copies": {"Si–Si": 28}}, "search": "The learned potential PET-MAD began 18 scans and 40 guesses with the bonds half made, and refined the lowest. DFT tried 3 of its lowest paths, and a lower one may exist. Moves between sites are taken to be faster than the step.", "known_errors": ["Against 15 barriers of small molecules on Ru, Rh, Ir and NiAl, derived from measurements (three are those of functionals that match molecular beams, one of them RPBE), the mean absolute error was 0.41 eV (46% of the mean size) in rev-vdW-DF2, 0.50 (55%) in r²SCAN+rVV10, 0.35 (39%) in optB88-vdW and 0.16 (18%) in RPBE. On average rev-vdW-DF2 put the 7 from the gas 0.56 eV (77%) too low, the 5 splittings on the surface 0.29 eV (31%) too low and the 3 recombinations 0.28 eV (22%) too high. In rev-vdW-DF2, 29 differences between them of over 0.2 eV (0.87 on average) were 58% off, and 86% had the right sign. So rev-vdW-DF2 missed our pass mark (0.2 eV and 25%, with differences under 50% off and 85% right in sign). RPBE met it. Trends between faces are barely tested. No measured case had a halogen, a precursor or a large ligand, or was on Mo or a silicide.", "In all 26 whole reactions that were checked against tabulated enthalpies (of metal halides, carbonyls and RuO₄), all four methods put the way from the gaseous precursor to the film too far uphill, by a mean 1.6 to 1.9 eV a molecule (47% to 57% of the mean size). Their spread doesn't show this error, and how it's shared among the steps is unknown.", "That check is of clean faces. Among spectators only two values were checked, water's binding among O on Ru and CO's barrier to burning among O on Rh (with 0.44 of a layer, against the measured 0.5), and the mean absolute error was 0.18 eV (20% of the mean size) in rev-vdW-DF2, 0.33 (37%) in r²SCAN+rVV10, 0.18 (21%) in optB88-vdW and 0.27 (30%) in RPBE. These are too few for a pass.", "A lower arrangement may exist. A fragment that is no step's reactant has seldom had such a start.", "Of 161 random states and tops on covered faces, a search twice as long from another seed found one lower by over 0.1 eV for 29 (18%), by 1.12 eV at most, and only a higher one for 25. It found one for 1 of the 2 that had none.", "In 14 random cases with no spin in the narrower cells, VASP's r²SCAN+rVV10 gave the saddles' heights over their two ends within 0.008 eV of this program's on average (1.0% of their mean size), and 0.04 eV at worst."], "outcome": "The top is a saddle that was converged on DFT's forces, with a negative curvature along its mode. DFT relaxations from its two sides gave the structures before and after it. Those could stop at 0.05 eV/Å, so either may be a shelf and no true minimum.", "top_above_the_reactants_eV": {"covered": {"rev-vdW-DF2": 0.51, "r²SCAN+rVV10": 0.62, "optB88-vdW": 0.48, "RPBE": 0.51, "range": "0.14 eV, 26% of their mean size (0.14 eV without RPBE)"}, "clean": {"rev-vdW-DF2": 1.08, "r²SCAN+rVV10": 1.11, "optB88-vdW": 1.19, "RPBE": 1.42}}, "rise_of_the_top_from_the_clean_face_eV": {"rev-vdW-DF2": 2.78, "r²SCAN+rVV10": 2.84, "optB88-vdW": 2.69, "RPBE": 1.98, "range": "0.86 eV, 33% of their mean size (0.15 eV without RPBE)", "signs": "agree"}, "rates": {"about": "By transition-state theory, at kT/h over the highest in free energy of the top and the two sides, with no tunnelling, diffusion or count of equivalent paths. Where two fragments meet, a constant is per site, and is to be multiplied by both coverages. The adsorbate's atoms vibrate harmonically on a rigid slab, with imaginary modes and those under 50 cm⁻¹ raised to that, which understates the entropy of what is loosely bound. They leave out the layer's own vibrations and the entropy of its arrangements. The products apart have no energy here, so no rise to them is counted.", "°C": [200, 300, 400], "forward": {"rev-vdW-DF2_zero_point_change_to_the_top_eV": -0.01, "rev-vdW-DF2_prefactor_over_the_top_at_300_°C_per_s": "4.4e+12", "log10_rate_constant_per_s": {"rev-vdW-DF2": [7.4, 8.3, 9.0], "r²SCAN+rVV10": [6.2, 7.3, 8.1], "optB88-vdW": [7.7, 8.6, 9.2], "RPBE": [7.4, 8.3, 9.0], "range": [1.5, 1.3, 1.1], "range_without_RPBE": [1.5, 1.3, 1.1]}}}, "in_rev-vdW-DF2": {"apart": {"Mo((CH3)3CN)2Cl2*": "Mo to 4 Si; N to 1 Si (×2); Cl to 1 Si", "Si*": "Si to 2 Mo and 4 Si"}, "along_the_path": {"before": {"eV_against_the_top_on_the_structures_mesh": -0.06, "parting_Mo1–Cl31_Å": 2.59, "forming_Cl31–Si32_Å": 2.77, "bonded": "Mo to 4 Si; N to 1 Si (×2); Si to 2 Mo and 4 Si"}, "top": {"eV_against_the_top_on_the_structures_mesh": 0.0, "parting_Mo1–Cl31_Å": 3.14, "forming_Cl31–Si32_Å": 2.28, "bonded": "Mo to 4 Si; N to 1 Si (×2); Si to 2 Mo and 4 Si"}, "after": {"eV_against_the_top_on_the_structures_mesh": -0.2, "parting_Mo1–Cl31_Å": 4.39, "forming_Cl31–Si32_Å": 2.14, "bonded": "Mo to 4 Si; N to 1 Si (×2); Si to 2 Mo and 4 Si"}}, "at_the_top": {"bonds_to_the_slab_Å": {"Mo1–Si(l)": [2.48, 2.61, 2.87, 3.12], "N15–Si(l)": [1.74], "N29–Si(l)": [1.77], "Si32–Si(l)": [2.4, 2.42, 2.45, 2.61], "Si32–Mo(s)": [2.71, 2.78]}, "own_bonds_Å": {"C2–C6": 1.53, "C6–C7": 1.53, "C6–C11": 1.53, "Mo1–N15": 1.97, "C6–N15": 1.5, "C16–C20": 1.53, "C20–C21": 1.54, "C20–C25": 1.54, "Mo1–N29": 2.0, "C20–N29": 1.5, "Mo1–Cl30": 2.32, "Cl31–Si32": 2.28}, "bader_charge_e": -1.58, "bader_charges_e": {"Mo1": 1.31, "C2": 0.01, "C6": 0.33, "C7": 0.01, "C11": 0.01, "N15": -1.49, "C16": 0.01, "C20": 0.33, "C21": -0.01, "C25": 0.01, "N29": -1.47, "Cl30": -0.53, "Cl31": -0.66, "Si32": 0.52}, "work_function_eV": {"the_layer_alone": 5.12, "with_it": 4.41}, "wavenumbers_cm-1": "59i 54 65 74 80 93 102 115 117 134 145 147 166 183 203 211 213 236 238 244 248 270 274 276 288 296 308 311 331 356 376 377 389 401 460 473 500 510 647 711 766 779 891 894 894 900 903 920 922 930 999 1005 1009 1012 1143 1151 1192 1196 1203 1209 1336 1340 1342 1343 1369 1374 1406 1412 1414 1415 1420 1423 1433 1434 1445 1453 1458 1470 2924 2926 2928 2936 2944 2960 2990 2992 2993 2996 3002 3005 3006 3018 3023 3030 3035 3057", "structure_Å": "Mo1 0.00 0.00 3.82; C2 2.77 3.23 4.46; H3 3.03 4.03 5.16; H4 3.52 2.44 4.53; H5 2.81 3.65 3.44; C6 1.37 2.69 4.79; C7 1.41 2.09 6.19; H8 2.16 1.29 6.28; H9 0.42 1.72 6.51; H10 1.70 2.89 6.89; C11 0.33 3.82 4.78; H12 0.29 4.31 3.80; H13 -0.67 3.43 5.01; H14 0.59 4.59 5.53; N15 0.95 1.72 3.71; C16 2.42 -3.21 5.08; H17 2.80 -3.48 6.07; H18 1.50 -3.78 4.88; H19 3.18 -3.49 4.33; C20 2.14 -1.70 5.04; C21 1.13 -1.41 6.16; H22 0.25 -2.06 6.09; H23 0.79 -0.36 6.18; H24 1.61 -1.58 7.14; C25 3.45 -0.94 5.30; H26 3.77 -1.07 6.34; H27 3.34 0.13 5.09; H28 4.26 -1.31 4.65; N29 1.53 -1.29 3.73; Cl30 -1.72 0.73 5.20; Cl31 -1.78 -2.50 4.49; Si32 -2.58 -3.08 2.44; Si(l) -0.77 -1.30 1.85; Si(l) 2.06 -1.54 2.06; Si(l) -1.36 1.09 1.88; Si(l) 1.06 1.94 1.99; Mo(s) -3.91 -2.94 0.00; Mo(s) -1.24 -2.97 0.08; Si(l) -4.01 -1.11 2.20; Si(l) -4.34 -4.71 2.12; Si(l) -0.98 -4.85 2.26"}}, "notes": ["The equation's Si* is a further atom on the whole layer, which is often bound more weakly than the layer's own, and its coverage isn't the layer's. Handing the same piece to the layer's own atoms is another step, the plain splitting.", "Some of the clean face's values are from a cell of another width."], "doubts": ["Some of these results are doubtful; see the notes after them."], "notes_on_the_results": {"doubts": ["Mo((CH3)3CN)2Cl2* moves an atom of the slab or the layer by 0.9 Å, so it doesn't simply lie on the face as that was cut.", "In rev-vdW-DF2 1 of 4 starts of Mo((CH3)3CN)2Cl2* didn't stay as they were. The lowest of those became Mo((CH3)3CN)2Cl* + Cl*, 0.18 eV above the given state, which may be short-lived.", "In rev-vdW-DF2 1 of 5 starts of Mo((CH3)3CN)2Cl2* on the clean face didn't stay as they were. The lowest of those became Mo((CH3)3CN)2Cl* + Cl*, 0.01 eV below the given state, which may be short-lived.", "On PET-MAD 58 of 112 starts of Mo((CH3)3CN)2Cl2* on the clean face broke up, so it may split as it lands. Its state is only the lowest that stayed whole.", "The top moves an atom of the slab or the layer by 1.03 Å, so it doesn't simply lie on the face as that was cut."]}, "run_times": ["a search for a fragment's layers with the learned potential PET-MAD (137 atoms): 3,176 s on 16 vCPUs (AMD EPYC).", "anneals by molecular dynamics, and relaxations with a learned potential, and not DFT (120 atoms): 84 s on one shared H100.", "relaxations with a learned potential, and not DFT (120 atoms): 1 s on one shared H100.", "rev-vdW-DF2 relaxation of a slab in our DFT code, 5 runs (120 atoms): 150 to 330 s each on 16 vCPUs (AMD EPYC, Intel Xeon).", "rev-vdW-DF2 single point on a slab in our DFT code, with a search for lower electronic states, 2 runs (120 atoms): 117 to 469 s each on 16 vCPUs (AMD EPYC).", "a search for a fragment's poses with the learned potential PET-MAD (151 atoms): 2,108 s on 16 vCPUs (AMD EPYC).", "a search for a step's saddles with the learned potential PET-MAD (152 atoms): 1,779 s on 16 vCPUs (Intel Xeon).", "rev-vdW-DF2 search for a saddle and its ends in our DFT code, with the learned potential PET-MAD choosing the steps (152 atoms): 3,098 s on 16 vCPUs (Intel Xeon).", "a run of our DFT code that needed more memory, 2 runs (120 to 152 atoms): 302 to 392 s each on 16 vCPUs (AMD EPYC, Intel Xeon).", "rev-vdW-DF2 single point on a slab in our DFT code, with a search for lower electronic states, 2 runs (120 to 152 atoms): 299 to 715 s each on 32 vCPUs (AMD EPYC, Intel Xeon).", "r²SCAN+rVV10 single point on a slab in our DFT code, with a search for lower electronic states, 2 runs (120 to 152 atoms): 321 to 608 s each on 16 vCPUs (AMD EPYC, Intel Xeon).", "optB88-vdW single point on a slab in our DFT code, with a search for lower electronic states, 2 runs (120 to 152 atoms): 157 to 171 s each on 16 vCPUs (AMD EPYC).", "RPBE single point on a slab in our DFT code, with a search for lower electronic states, 2 runs (120 to 152 atoms): 98 to 314 s each on 16 vCPUs (AMD EPYC, Intel Xeon).", "rev-vdW-DF2 force constants of an adsorbate by finite differences in our DFT code, 6 runs (152 atoms): 1,380 to 1,906 s each on 16 vCPUs (AMD EPYC, Intel Xeon)."]}